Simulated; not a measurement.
{"formula": "ScMgZn4", "space_group": "P6/mmm", "property": "electric field gradients and quadrupole couplings", "method": {"name": "r²SCAN", "program": "dft", "known_error": "In our tests on 74 crystals, 83 quadrupole couplings of various elements lay typically 10% from the measured ones, and within 25% four times in five, though small ones can be far off."}, "notes": ["The gradients are for atoms at rest. Vzz is the tensor's principal value of largest size. A coupling is the size of eQVzz/h, for the isotope's tabulated quadrupole moment Q (Stone, IAEA, INDC(NDS)-0833, 2021)."], "caution": "Some of these results are doubtful; see the notes after them.", "structure": {"cell": {"a": 4.34, "c": 6.174}, "sites": [["Sc", "1a", 0, 0, 0], ["Mg", "1b", 0, 0, 0.5], ["Zn", "4h", "1/3", "2/3", 0.2382]], "relaxed_in": "r²SCAN", "starting_structure": "a guess, made by putting other elements into another crystal's structure, and relaxing or resizing it with learned potentials"}, "values": {"sites": {"Sc": {"Vzz_1e21_V_per_m2": -0.72, "asymmetry": 0.0, "Vzz_axis": "along c (towards a neighbouring Mg)", "isotope": "45Sc", "quadrupole_coupling_size_MHz": 3.84, "highest_NQR_line_MHz": 0.823}, "Mg": {"Vzz_1e21_V_per_m2": -1.35, "asymmetry": 0.0, "isotope": "25Mg", "quadrupole_coupling_size_MHz": 6.5, "highest_NQR_line_MHz": 1.95}, "Zn": {"Vzz_1e21_V_per_m2": 7.33, "asymmetry": 0.0, "isotope": "67Zn", "quadrupole_coupling_size_MHz": 21.6, "highest_NQR_line_MHz": 6.49}}}, "ground_state": {"method": "r²SCAN", "program": "dft", "energy_above_hull_meV_per_atom": 0, "magnetic_order": "none"}, "notes_on_the_results": {"notes": ["At Mg and Zn, a coarser mesh of k-points may change the gradient by up to a quarter, or by 0.04 × 10²¹ V/m² where it is small."]}, "run_times": {"this_property": ["r²SCAN single point with electric field gradients, 2 runs (6 atoms): 14 s (2,475 k-points) and 26 s (4,693 k-points) on 4 vCPUs (AMD EPYC)."]}}